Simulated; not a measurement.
{"series": "Core levels after adsorption of GaMe3 on hydroxylated SiO₂", "what_changes": "its form and face", "about": "These values are gathered from the members' own records, and the series may have further members that aren't given here. A pair of members is compared in the methods that have both. The methods disagree on it if two put it in opposite orders, each by more than any stated margin, and it's otherwise too close to tell if one is within that margin. Signs are counted likewise. A percentage is null where the mean size is within the margin. Agreement between methods doesn't show that they're right.", "quantities": [{"quantity": "Ga 2p3/2 binding energy from the clean face's vacuum level, in eV", "methods_and_checks": ["Plane-wave PAW DFT in VASP 6.6.1, as the difference of total energies with and without a core hole, corrected on a surface for the hole's periodic images. Each functional takes the same structure, which r²SCAN+rVV10 in our DFT code relaxed, mostly from a learned potential's proposal. Each element's binding energies are tied to one measured line, so the functionals' agreement on their size shows little, and it's their changes between members that test them. The runs have a frozen core, and on our test molecules r²SCAN's 2p shifts of Al, Si, P and S were on average 6 to 7% larger than all-electron PySCF's, by up to 0.6 eV, and some metals' were off by as large a share or more. A small shift whose initial- and final-state parts nearly cancel can be off by a larger one. A member with unlike atoms of an element gives the sort that its note names. Unless the quantity names an element, that atom can be of another element from one member to the next, as the one that binds comes first. Outside metals each face has its own zero, its vacuum level, so a change of binding energy between faces includes that of their potentials, and spectra wouldn't show it as it stands. Members can differ in their site and coverage, and their own records have the known errors."], "members": [{"member": "α-quartz SiO₂(0001) with 9.7 geminal silanols per nm²", "note": "2p3/2 of Ga in GaMe3, bonded to 3 C, and to O of the surface; its sort is unchecked against measurements", "r²SCAN": 1122.01, "HSE06": 1122.0, "PBEsol": 1121.87}, {"member": "α-quartz SiO₂(10-10) with 7.6 vicinal silanols per nm²", "note": "2p3/2 of Ga in GaMe3, bonded to 3 C, and to O of the surface; its sort is unchecked against measurements", "r²SCAN": 1122.03, "HSE06": 1122.03, "PBEsol": 1121.9}, {"member": "α-cristobalite SiO₂(101) with 4.9 single silanols per nm²", "note": "2p3/2 of Ga in GaMe3, bonded to 3 C, and to O of the surface; its sort is unchecked against measurements", "r²SCAN": 1121.96, "HSE06": 1121.95, "PBEsol": 1121.83}, {"member": "amorphous SiO₂ with 4.1 OH per nm²", "note": "2p3/2 of Ga in GaMe3 (which has no bond to the surface), bonded to 3 C; its sort is unchecked against measurements", "r²SCAN": 1122.25, "HSE06": 1122.24, "PBEsol": 1122.11}], "agreement": {"margin": 0.1, "all methods": {"on_each_member's_sign": {"agree": 4, "disagree": 0}, "on_each_pair's_order": {"agree": 3, "disagree": 0, "too_close_to_tell": 3}}, "HSE06 against r²SCAN": {"on_each_member's_sign": {"agree": 4, "disagree": 0}, "on_each_pair's_order": {"agree": 3, "disagree": 0, "too_close_to_tell": 3}, "mean_difference": -0.0075, "mean_absolute_difference_as_percent_of_the_mean_size": 0.0, "mean_absolute_difference_in_changes_between_members_as_percent_of_their_mean_size": 3.4}, "PBEsol against r²SCAN": {"on_each_member's_sign": {"agree": 4, "disagree": 0}, "on_each_pair's_order": {"agree": 3, "disagree": 0, "too_close_to_tell": 3}, "mean_difference": -0.135, "mean_absolute_difference_as_percent_of_the_mean_size": 0.0, "mean_absolute_difference_in_changes_between_members_as_percent_of_their_mean_size": 4.5}}}, {"quantity": "shift from free GaMe3's Ga bonded to 3 C, in eV", "methods_and_checks": ["Plane-wave PAW DFT in VASP 6.6.1, as the difference of total energies with and without a core hole, corrected on a surface for the hole's periodic images. Each functional takes the same structure, which r²SCAN+rVV10 in our DFT code relaxed, mostly from a learned potential's proposal. Each element's binding energies are tied to one measured line, so the functionals' agreement on their size shows little, and it's their changes between members that test them. The runs have a frozen core, and on our test molecules r²SCAN's 2p shifts of Al, Si, P and S were on average 6 to 7% larger than all-electron PySCF's, by up to 0.6 eV, and some metals' were off by as large a share or more. A small shift whose initial- and final-state parts nearly cancel can be off by a larger one. A member with unlike atoms of an element gives the sort that its note names. Unless the quantity names an element, that atom can be of another element from one member to the next, as the one that binds comes first. Outside metals each face has its own zero, its vacuum level, so a change of binding energy between faces includes that of their potentials, and spectra wouldn't show it as it stands. Members can differ in their site and coverage, and their own records have the known errors."], "members": [{"member": "α-quartz SiO₂(0001) with 9.7 geminal silanols per nm²", "note": "2p3/2 of Ga in GaMe3, bonded to 3 C, and to O of the surface; counted from free GaMe3's Ga bonded to 3 C; its sort is unchecked against measurements", "r²SCAN": -1.15, "HSE06": -1.16, "PBEsol": -1.21}, {"member": "α-quartz SiO₂(10-10) with 7.6 vicinal silanols per nm²", "note": "2p3/2 of Ga in GaMe3, bonded to 3 C, and to O of the surface; counted from free GaMe3's Ga bonded to 3 C; its sort is unchecked against measurements", "r²SCAN": -1.12, "HSE06": -1.13, "PBEsol": -1.17}, {"member": "α-cristobalite SiO₂(101) with 4.9 single silanols per nm²", "note": "2p3/2 of Ga in GaMe3, bonded to 3 C, and to O of the surface; counted from free GaMe3's Ga bonded to 3 C; its sort is unchecked against measurements", "r²SCAN": -1.2, "HSE06": -1.21, "PBEsol": -1.24}, {"member": "amorphous SiO₂ with 4.1 OH per nm²", "note": "2p3/2 of Ga in GaMe3 (which has no bond to the surface), bonded to 3 C; counted from free GaMe3's Ga bonded to 3 C; its sort is unchecked against measurements", "r²SCAN": -0.91, "HSE06": -0.92, "PBEsol": -0.96}], "agreement": {"margin": 0.1, "all methods": {"on_each_member's_sign": {"agree": 4, "disagree": 0}, "on_each_pair's_order": {"agree": 3, "disagree": 0, "too_close_to_tell": 3}}, "HSE06 against r²SCAN": {"on_each_member's_sign": {"agree": 4, "disagree": 0}, "on_each_pair's_order": {"agree": 3, "disagree": 0, "too_close_to_tell": 3}, "mean_difference": -0.01, "mean_absolute_difference_as_percent_of_the_mean_size": 0.9, "mean_absolute_difference_in_changes_between_members_as_percent_of_their_mean_size": 0.0}, "PBEsol against r²SCAN": {"on_each_member's_sign": {"agree": 4, "disagree": 0}, "on_each_pair's_order": {"agree": 3, "disagree": 0, "too_close_to_tell": 3}, "mean_difference": -0.05, "mean_absolute_difference_as_percent_of_the_mean_size": 4.6, "mean_absolute_difference_in_changes_between_members_as_percent_of_their_mean_size": 6.7}}}, {"quantity": "C 1s binding energy from the clean face's vacuum level, in eV", "methods_and_checks": ["Plane-wave PAW DFT in VASP 6.6.1, as the difference of total energies with and without a core hole, corrected on a surface for the hole's periodic images. Each functional takes the same structure, which r²SCAN+rVV10 in our DFT code relaxed, mostly from a learned potential's proposal. Each element's binding energies are tied to one measured line, so the functionals' agreement on their size shows little, and it's their changes between members that test them. The runs have a frozen core, and on our test molecules r²SCAN's 2p shifts of Al, Si, P and S were on average 6 to 7% larger than all-electron PySCF's, by up to 0.6 eV, and some metals' were off by as large a share or more. A small shift whose initial- and final-state parts nearly cancel can be off by a larger one. A member with unlike atoms of an element gives the sort that its note names. Unless the quantity names an element, that atom can be of another element from one member to the next, as the one that binds comes first. Outside metals each face has its own zero, its vacuum level, so a change of binding energy between faces includes that of their potentials, and spectra wouldn't show it as it stands. Members can differ in their site and coverage, and their own records have the known errors."], "members": [{"member": "α-quartz SiO₂(0001) with 9.7 geminal silanols per nm²", "note": "1s of C in GaMe3, bonded to 3 H and Ga; its sort is unchecked against measurements", "r²SCAN": 288.71, "HSE06": 288.73, "PBEsol": 288.77}, {"member": "α-quartz SiO₂(10-10) with 7.6 vicinal silanols per nm²", "note": "1s of C in GaMe3, bonded to 3 H and Ga; its sort is unchecked against measurements", "r²SCAN": 288.96, "HSE06": 288.98, "PBEsol": 289.01}, {"member": "α-cristobalite SiO₂(101) with 4.9 single silanols per nm²", "note": "1s of C in GaMe3, bonded to 3 H and Ga; its sort is unchecked against measurements", "r²SCAN": 288.81, "HSE06": 288.82, "PBEsol": 288.88}, {"member": "amorphous SiO₂ with 4.1 OH per nm²", "note": "1s of C in GaMe3 (which has no bond to the surface), bonded to 3 H and Ga; the mean of 1 at 288.77 and 2 at 289.11 in r²SCAN; its sort is unchecked against measurements", "r²SCAN": 289.0, "HSE06": 289.02, "PBEsol": 289.05}], "agreement": {"margin": 0.1, "all methods": {"on_each_member's_sign": {"agree": 4, "disagree": 0}, "on_each_pair's_order": {"agree": 4, "disagree": 0, "too_close_to_tell": 2}}, "HSE06 against r²SCAN": {"on_each_member's_sign": {"agree": 4, "disagree": 0}, "on_each_pair's_order": {"agree": 4, "disagree": 0, "too_close_to_tell": 2}, "mean_difference": 0.0175, "mean_absolute_difference_as_percent_of_the_mean_size": 0.0, "mean_absolute_difference_in_changes_between_members_as_percent_of_their_mean_size": 2.9}, "PBEsol against r²SCAN": {"on_each_member's_sign": {"agree": 4, "disagree": 0}, "on_each_pair's_order": {"agree": 4, "disagree": 0, "too_close_to_tell": 2}, "mean_difference": 0.0575, "mean_absolute_difference_as_percent_of_the_mean_size": 0.0, "mean_absolute_difference_in_changes_between_members_as_percent_of_their_mean_size": 6.9}}}, {"quantity": "shift from free GaMe3's C bonded to 3 H and Ga, in eV", "methods_and_checks": ["Plane-wave PAW DFT in VASP 6.6.1, as the difference of total energies with and without a core hole, corrected on a surface for the hole's periodic images. Each functional takes the same structure, which r²SCAN+rVV10 in our DFT code relaxed, mostly from a learned potential's proposal. Each element's binding energies are tied to one measured line, so the functionals' agreement on their size shows little, and it's their changes between members that test them. The runs have a frozen core, and on our test molecules r²SCAN's 2p shifts of Al, Si, P and S were on average 6 to 7% larger than all-electron PySCF's, by up to 0.6 eV, and some metals' were off by as large a share or more. A small shift whose initial- and final-state parts nearly cancel can be off by a larger one. A member with unlike atoms of an element gives the sort that its note names. Unless the quantity names an element, that atom can be of another element from one member to the next, as the one that binds comes first. Outside metals each face has its own zero, its vacuum level, so a change of binding energy between faces includes that of their potentials, and spectra wouldn't show it as it stands. Members can differ in their site and coverage, and their own records have the known errors."], "members": [{"member": "α-quartz SiO₂(0001) with 9.7 geminal silanols per nm²", "note": "1s of C in GaMe3, bonded to 3 H and Ga; counted from free GaMe3's C bonded to 3 H and Ga; its sort is unchecked against measurements", "r²SCAN": -0.86, "HSE06": -0.87, "PBEsol": -0.91}, {"member": "α-quartz SiO₂(10-10) with 7.6 vicinal silanols per nm²", "note": "1s of C in GaMe3, bonded to 3 H and Ga; counted from free GaMe3's C bonded to 3 H and Ga; its sort is unchecked against measurements", "r²SCAN": -0.62, "HSE06": -0.62, "PBEsol": -0.66}, {"member": "α-cristobalite SiO₂(101) with 4.9 single silanols per nm²", "note": "1s of C in GaMe3, bonded to 3 H and Ga; counted from free GaMe3's C bonded to 3 H and Ga; its sort is unchecked against measurements", "r²SCAN": -0.77, "HSE06": -0.77, "PBEsol": -0.79}, {"member": "amorphous SiO₂ with 4.1 OH per nm²", "note": "1s of C in GaMe3 (which has no bond to the surface), bonded to 3 H and Ga; the mean of 1 at -0.81 and 2 at -0.46 in r²SCAN; counted from free GaMe3's C bonded to 3 H and Ga; its sort is unchecked against measurements", "r²SCAN": -0.58, "HSE06": -0.58, "PBEsol": -0.62}], "agreement": {"margin": 0.1, "all methods": {"on_each_member's_sign": {"agree": 4, "disagree": 0}, "on_each_pair's_order": {"agree": 4, "disagree": 0, "too_close_to_tell": 2}}, "HSE06 against r²SCAN": {"on_each_member's_sign": {"agree": 4, "disagree": 0}, "on_each_pair's_order": {"agree": 4, "disagree": 0, "too_close_to_tell": 2}, "mean_difference": -0.0025, "mean_absolute_difference_as_percent_of_the_mean_size": 0.4, "mean_absolute_difference_in_changes_between_members_as_percent_of_their_mean_size": 3.0}, "PBEsol against r²SCAN": {"on_each_member's_sign": {"agree": 4, "disagree": 0}, "on_each_pair's_order": {"agree": 4, "disagree": 0, "too_close_to_tell": 2}, "mean_difference": -0.0375, "mean_absolute_difference_as_percent_of_the_mean_size": 5.3, "mean_absolute_difference_in_changes_between_members_as_percent_of_their_mean_size": 9.1}}}, {"quantity": "shift from the substrate's own line, of a surface atom that the species has changed, in eV", "methods_and_checks": ["Plane-wave PAW DFT in VASP 6.6.1, as the difference of total energies with and without a core hole, corrected on a surface for the hole's periodic images. Each functional takes the same structure, which r²SCAN+rVV10 in our DFT code relaxed, mostly from a learned potential's proposal. Each element's binding energies are tied to one measured line, so the functionals' agreement on their size shows little, and it's their changes between members that test them. The runs have a frozen core, and on our test molecules r²SCAN's 2p shifts of Al, Si, P and S were on average 6 to 7% larger than all-electron PySCF's, by up to 0.6 eV, and some metals' were off by as large a share or more. A small shift whose initial- and final-state parts nearly cancel can be off by a larger one. A member with unlike atoms of an element gives the sort that its note names. Unless the quantity names an element, that atom can be of another element from one member to the next, as the one that binds comes first. Outside metals each face has its own zero, its vacuum level, so a change of binding energy between faces includes that of their potentials, and spectra wouldn't show it as it stands. Members can differ in their site and coverage, and their own records have the known errors."], "members": [{"member": "α-quartz SiO₂(0001) with 9.7 geminal silanols per nm²", "note": "1s of surface O bonded to H and Si, and to Ga of the species; its sort is unchecked against measurements", "r²SCAN": 0.32, "HSE06": 0.33, "PBEsol": 0.27}, {"member": "α-quartz SiO₂(10-10) with 7.6 vicinal silanols per nm²", "note": "1s of surface O bonded to H and Si, and to Ga of the species; its sort is unchecked against measurements", "r²SCAN": 0.32, "HSE06": 0.33, "PBEsol": 0.29}, {"member": "α-cristobalite SiO₂(101) with 4.9 single silanols per nm²", "note": "1s of surface O bonded to H and Si, and to Ga of the species; its sort is unchecked against measurements", "r²SCAN": 0.81, "HSE06": 0.82, "PBEsol": 0.75}], "agreement": {"margin": 0.1, "all methods": {"on_each_member's_sign": {"agree": 3, "disagree": 0}, "on_each_pair's_order": {"agree": 2, "disagree": 0, "too_close_to_tell": 1}}, "HSE06 against r²SCAN": {"on_each_member's_sign": {"agree": 3, "disagree": 0}, "on_each_pair's_order": {"agree": 2, "disagree": 0, "too_close_to_tell": 1}, "mean_difference": 0.01, "mean_absolute_difference_as_percent_of_the_mean_size": 2.1, "mean_absolute_difference_in_changes_between_members_as_percent_of_their_mean_size": 0.0}, "PBEsol against r²SCAN": {"on_each_member's_sign": {"agree": 3, "disagree": 0}, "on_each_pair's_order": {"agree": 2, "disagree": 0, "too_close_to_tell": 1}, "mean_difference": -0.0467, "mean_absolute_difference_as_percent_of_the_mean_size": 9.7, "mean_absolute_difference_in_changes_between_members_as_percent_of_their_mean_size": 6.1}}}]}